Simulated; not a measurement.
{"subject": "Diffusion of Sn along the (11-23)[1-100] symmetric tilt boundary of Ru (hcp)", "series": ["Solutes and the host's own atoms diffusing along the (11-23)[1-100] symmetric tilt boundary of Ru (hcp), in which the moving element changes", "Diffusion of Sn along grain boundaries of Ru (hcp), in which the boundary changes", "Diffusion of Sn along the (11-23)[1-100] symmetric tilt boundary of metals, in which the host changes"], "method": "Plane-wave PAW r²SCAN in our DFT code, at a cutoff of 450 eV, with no spin–orbit coupling, zero-point energy, tunnelling or entropy. The periodic cell has 156 sites and one defect, 9.2 Å from its images. Its size is fixed, as are the atoms at its second boundary, 13.0 Å away. The perfect crystal's cell has 96 sites, and meshes that are about as dense. A learned potential proposed the defect's forms and the hops between them, some of several atoms at once, within about 4.5 Å of the boundary. An optimiser of ours then relaxed on r²SCAN's forces the forms that might be lowest, and the forms and saddles of the lowest routes, aiming at 0.03 eV/Å, on 4 k-points and with a Gaussian smearing of 0.25 eV. Those runs had no spin. It passed by those of the host's hops that the potential, corrected by the case's DFT results, put about 0.3 eV or more under their route's top. For some lesser hop it found only a path that stays under the route's top, and no saddle. Hops in which atoms pass from site to site in a ring round the cell were left out. Each relaxed hop was traced from end to end, in steps that move no atom by more than about 1 Å, so a short one may have no points but its ends and its top. No frequencies were calculated. Each energy is a single point on 25 k-points, with a search for lower electronic states, extrapolated from a smearing of 0.15 eV. There the program solves a few k-points and interpolates to the rest, and the search's trials take a coarser mesh. The other methods are such single points on r²SCAN's deciding structures, on 25 k-points, scaled to their own volume of Ru: PBEsol (360 eV, lengths × 0.9954) and RPBE (360 eV, lengths × 1.0116). Lengths, charges and moments are r²SCAN's. A route is a chain of hops that carries Sn on without end, at least partly along the named direction, and its migration barrier is its highest point over that defect's lowest form. A guest and its vacancy or extra atom travel together, within about half the cell's width, so routes on which they part are left out. Each activation energy counts from the lowest state in its own cell, so where the boundary binds the mover it can have a higher one than the crystal and still carry more. An activation energy adds the cost of forming that defect from the lowest state of Sn in the same cell, with the host's atoms taken from or given to the perfect crystal.", "known_errors": "In random cases without a gap, a second search, twice as hard and on another potential, changed the easiest direction's value by 0.03 eV on average (2% of the mean value), and by over 0.1 eV in 4 of 32, and the other direction's by 0.02 eV on average (1% of the mean value), and by over 0.1 eV in 3 of 32. In tests, mostly of metals' grain boundaries, a new search in a cell of about twice the area changed the easiest direction's value by 0.15 eV on average (8% of the mean value), and by over 0.1 eV in 7 of 12, and the other direction's by 0.13 eV on average (6% of the mean value), and by over 0.1 eV in 3 of 11. One ordered boundary or interface at 0 K isn't a real one, which is more disordered and has many routes.", "lab_check": "This sort missed its lab check, of activation energies in metals. Differences between guests in one metal were off by 0.41 eV, or 148% of their measured size. Differences between metals' self-diffusion were off by 0.50 eV, or 54% of their measured size. Most guests' measurements are of the triple product, which includes segregation, and were compared with the route's top over the guest in the perfect crystal. The median of three of our higher-energy boundaries stood for a polycrystal. Each was taken in its easiest direction, though a real polycrystal needs the harder ones too.", "clean_boundary": {"method": "r²SCAN", "crystal": "hcp", "disorientation_deg": 87.18, "energy_J_m2": 1.886, "excess_volume_A": 0.29, "work_of_separation_J_m2": 5.13, "roomiest_hole_radius_A": 2.09, "roomiest_hole_radius_in_the_bulk_A": 1.89, "repeat_in_coincidence_cells": 1, "found_by": "A search of 1,621 trials on interatomic potentials, ranked by the learned PET-MAD, varied the grains' slide, the boundary's number of atoms and its repeat, at the crystal's composition. r²SCAN relaxed the lowest candidates, and this is the lowest of those that ended soundly, or the simplest that ties with it."}, "doubts": ["Some of these results are doubtful; see the notes after them."], "in_the_perfect_crystal": [{"defect": "Sn on a site", "searched": {"PET-MAD": {"starts": 5, "forms": 1}, "r²SCAN": {"forms": 1}}, "forms": [{"form": "A", "Sn": {"neighbours_A": {"Ru": [2.72, 2.72, 2.72, 2.72, 2.72, 2.72, 2.76, 2.76, 2.76, 2.76, 2.76, 2.77]}, "next_atom_beyond_those_A": 3.78, "Voronoi_volume_A3": 14.5, "from_the_nearest_Ru_site_A": 0.0, "Bader_charge_e": 0.64}, "over_the_lowest_form_eV": {"r²SCAN": 0.0}}], "lowest_form_over_the_lowest_state_of_Sn_here_eV": {"r²SCAN": 0.0, "PBEsol": 0.0, "RPBE": 0.0}}, {"defect": "Sn in place of Ru, with one Ru vacancy", "searched": {"PET-MAD": {"starts": 40, "forms": 8, "paths": 30}, "r²SCAN": {"forms": 3, "paths": 3, "further_tops_looked_at": 3}}, "forms": [{"form": "A", "Sn": {"neighbours_A": {"Ru": [2.66, 2.66, 2.69, 2.69, 2.76, 2.76, 2.77, 2.82, 2.82, 2.83, 2.83]}, "next_atom_beyond_those_A": 3.67, "Voronoi_volume_A3": 16.1, "from_the_nearest_Ru_site_A": 0.16, "Bader_charge_e": 0.6}, "emptiest_Ru_site_before_it_was_emptied": {"neighbours_A": {"Ru": [2.64, 2.64, 2.64, 2.64, 2.64, 2.64, 2.7, 2.7, 2.7, 2.7, 2.7, 2.7]}, "next_atom_beyond_those_A": 3.78, "Voronoi_volume_A3": 13.5}, "nearest_atom_to_that_site_now_A": 2.48, "Sn_to_that_A": 2.48, "over_the_lowest_form_eV": {"r²SCAN": 0.0}}, {"form": "B", "Sn": {"neighbours_A": {"Ru": [2.68, 2.68, 2.7, 2.71, 2.71, 2.73, 2.77, 2.77, 2.81, 2.82, 2.9]}, "next_atom_beyond_those_A": 3.67, "Voronoi_volume_A3": 16.0, "from_the_nearest_Ru_site_A": 0.13, "Bader_charge_e": 0.59}, "emptiest_Ru_site_before_it_was_emptied": {"neighbours_A": {"Ru": [2.64, 2.64, 2.64, 2.64, 2.64, 2.64, 2.7, 2.7, 2.7, 2.7, 2.7, 2.7]}, "next_atom_beyond_those_A": 3.78, "Voronoi_volume_A3": 13.5}, "nearest_atom_to_that_site_now_A": 2.57, "Sn_to_that_A": 2.57, "over_the_lowest_form_eV": {"r²SCAN": 0.1}}], "lowest_form_over_the_lowest_state_of_Sn_here_eV": {"r²SCAN": 2.25, "PBEsol": 2.44, "RPBE": 2.1}, "main_hops": [{"hop": 1, "between_forms": ["B", "B"], "atoms_that_move_A": [["Sn", 2.44]], "Sn_at_the_top": {"neighbours_A": {"Ru": [2.46, 2.52, 2.52, 2.59, 2.9, 2.9, 2.91, 2.91]}, "next_atom_beyond_those_A": 3.49, "Voronoi_volume_A3": 17.8, "Bader_charge_e": 0.67}, "top_over_its_two_ends_eV": {"r²SCAN": [0.96, 0.96]}, "top_over_the_lowest_form_eV": {"r²SCAN": 1.06}}, {"hop": 2, "between_forms": ["B", "one that isn't listed"], "atoms_that_move_A": [["Ru", 2.6]], "Ru_at_the_top": {"neighbours_A": {"Ru": [2.38, 2.44, 2.44, 2.54, 2.79, 2.79, 2.84, 2.84]}, "next_atom_beyond_those_A": 3.42, "Voronoi_volume_A3": 16.8, "Bader_charge_e": 0.08}, "top_over_the_lowest_form_eV": {"r²SCAN": 2.52}}, {"hop": 3, "between_forms": ["B", "B"], "atoms_that_move_A": [["Ru", 2.8]], "Ru_at_the_top": {"neighbours_A": {"Ru": [2.35, 2.48, 2.48, 2.79, 2.79, 2.79, 2.79], "Sn": [2.63]}, "next_atom_beyond_those_A": 3.43, "Voronoi_volume_A3": 16.9, "Bader_charge_e": -0.01}, "top_over_its_two_ends_eV": {"r²SCAN": [2.44, 2.44]}, "top_over_the_lowest_form_eV": {"r²SCAN": 2.53}}], "lowest_route_in_any_direction": {"hops_in_a_repeat": 5, "repeat_A": 2.7, "highest_hop": 3, "migration_barrier_eV": {"r²SCAN": 2.53, "PBEsol": 2.62, "RPBE": 2.34}}}, {"defect": "Sn as an interstitial, or on a site beside an interstitial Ru atom", "not_calculated": "The learned potential put this defect's forms, and any routes that it found, over 1 eV above another's."}], "at_the_boundary": [{"defect": "Sn on a site", "searched": {"PET-MAD": {"starts": 25, "forms": 9}, "r²SCAN": {"forms": 1}}, "forms": [{"form": "A", "Sn": {"height_A": 0.0, "neighbours_A": {"Ru": [2.71, 2.71, 2.73, 2.73, 2.8, 2.8, 2.87, 2.87, 2.93, 2.93, 2.95, 2.96]}, "next_atom_beyond_those_A": 3.6, "Voronoi_volume_A3": 16.4, "from_the_nearest_Ru_site_A": 0.12, "Bader_charge_e": 0.6}, "over_the_lowest_form_eV": {"r²SCAN": 0.0}}], "lowest_form_over_the_lowest_state_of_Sn_here_eV": {"r²SCAN": 0.0, "PBEsol": 0.0, "RPBE": 0.0}}, {"defect": "Sn in place of Ru, with one Ru vacancy", "searched": {"PET-MAD": {"starts": 292, "forms": 298, "paths": 1011}, "r²SCAN": {"forms": 21, "paths": 19, "further_tops_looked_at": 36}}, "forms": [{"form": "A", "Sn": {"height_A": 0.0, "neighbours_A": {"Ru": [2.64, 2.64, 2.83, 2.84, 3.07, 3.07, 3.13, 3.14, 3.21, 3.22]}, "next_atom_beyond_those_A": 3.45, "Voronoi_volume_A3": 19.7, "from_the_nearest_Ru_site_A": 1.21, "Bader_charge_e": 0.59}, "emptiest_Ru_site_before_it_was_emptied": {"height_A": 1.21, "neighbours_A": {"Ru": [2.43, 2.57, 2.57, 2.61, 2.62, 2.67, 2.68, 2.68, 2.73, 2.92, 3.23]}, "next_atom_beyond_those_A": 3.66, "Voronoi_volume_A3": 14.2}, "nearest_atom_to_that_site_now_A": 1.22, "Sn_to_that_A": 1.22, "over_the_lowest_form_eV": {"r²SCAN": 0.0}}, {"form": "B", "Sn": {"height_A": 0.02, "neighbours_A": {"Ru": [2.68, 2.72, 2.73, 2.78, 2.82, 2.83, 2.85, 2.86, 2.87, 2.94, 2.98]}, "next_atom_beyond_those_A": 3.65, "Voronoi_volume_A3": 17.3, "from_the_nearest_Ru_site_A": 0.05, "Bader_charge_e": 0.56}, "emptiest_Ru_site_before_it_was_emptied": {"height_A": 0.58, "neighbours_A": {"Ru": [2.49, 2.52, 2.54, 2.63, 2.68, 2.68, 2.74, 2.74, 2.78, 2.94, 3.2, 3.23]}, "next_atom_beyond_those_A": 3.66, "Voronoi_volume_A3": 14.6}, "nearest_atom_to_that_site_now_A": 2.41, "Sn_to_that_A": 2.78, "over_the_lowest_form_eV": {"r²SCAN": 0.24}}, {"form": "C", "Sn": {"height_A": 0.59, "neighbours_A": {"Ru": [2.6, 2.62, 2.66, 2.67, 2.77, 2.78, 2.8, 2.82, 2.89]}, "next_atom_beyond_those_A": 3.24, "Voronoi_volume_A3": 17.0, "from_the_nearest_Ru_site_A": 0.04, "Bader_charge_e": 0.56}, "emptiest_Ru_site_before_it_was_emptied": {"height_A": 0.0, "neighbours_A": {"Ru": [2.64, 2.64, 2.73, 2.73, 2.77, 2.77, 2.78, 2.78, 2.8, 2.8, 2.92, 2.92]}, "next_atom_beyond_those_A": 3.66, "Voronoi_volume_A3": 15.4}, "nearest_atom_to_that_site_now_A": 2.6, "Sn_to_that_A": 2.76, "over_the_lowest_form_eV": {"r²SCAN": 0.77}}, {"form": "D", "Sn": {"height_A": 1.17, "neighbours_A": {"Ru": [2.51, 2.66, 2.67, 2.69, 2.71, 2.73, 2.75, 2.79, 2.81, 2.95]}, "next_atom_beyond_those_A": 3.69, "Voronoi_volume_A3": 15.9, "from_the_nearest_Ru_site_A": 0.05, "Bader_charge_e": 0.55}, "emptiest_Ru_site_before_it_was_emptied": {"height_A": 0.58, "neighbours_A": {"Ru": [2.49, 2.52, 2.54, 2.63, 2.68, 2.68, 2.74, 2.74, 2.78, 2.94, 3.2, 3.23]}, "next_atom_beyond_those_A": 3.66, "Voronoi_volume_A3": 14.6}, "nearest_atom_to_that_site_now_A": 2.37, "Sn_to_that_A": 3.2, "over_the_lowest_form_eV": {"r²SCAN": 0.89}}, {"form": "E", "Sn": {"height_A": 1.17, "neighbours_A": {"Ru": [2.51, 2.66, 2.69, 2.7, 2.7, 2.71, 2.76, 2.79, 2.8, 2.94]}, "next_atom_beyond_those_A": 3.36, "Voronoi_volume_A3": 15.6, "from_the_nearest_Ru_site_A": 0.05, "Bader_charge_e": 0.58}, "emptiest_Ru_site_before_it_was_emptied": {"height_A": 0.58, "neighbours_A": {"Ru": [2.49, 2.52, 2.54, 2.63, 2.68, 2.68, 2.74, 2.74, 2.78, 2.94, 3.2, 3.23]}, "next_atom_beyond_those_A": 3.66, "Voronoi_volume_A3": 14.6}, "nearest_atom_to_that_site_now_A": 2.34, "Sn_to_that_A": 4.03, "over_the_lowest_form_eV": {"r²SCAN": 1.01}}, {"form": "F", "Sn": {"height_A": 0.56, "neighbours_A": {"Ru": [2.58, 2.6, 2.61, 2.68, 2.77, 2.79, 2.88, 2.92, 3.02, 3.1, 3.11, 3.12]}, "next_atom_beyond_those_A": 3.54, "Voronoi_volume_A3": 16.1, "from_the_nearest_Ru_site_A": 0.12, "Bader_charge_e": 0.59}, "emptiest_Ru_site_before_it_was_emptied": {"height_A": 2.03, "neighbours_A": {"Ru": [2.52, 2.57, 2.64, 2.66, 2.68, 2.68, 2.7, 2.73, 2.75, 2.77, 2.8, 3.2]}, "next_atom_beyond_those_A": 3.7, "Voronoi_volume_A3": 14.2}, "nearest_atom_to_that_site_now_A": 2.1, "Sn_to_that_A": 4.8, "over_the_lowest_form_eV": {"r²SCAN": 1.03}}, {"form": "G", "Sn": {"height_A": 1.16, "neighbours_A": {"Ru": [2.53, 2.66, 2.67, 2.7, 2.7, 2.71, 2.75, 2.8, 2.8, 3.02, 3.28]}, "next_atom_beyond_those_A": 3.69, "Voronoi_volume_A3": 15.6, "from_the_nearest_Ru_site_A": 0.05, "Bader_charge_e": 0.57}, "emptiest_Ru_site_before_it_was_emptied": {"height_A": 1.69, "neighbours_A": {"Ru": [2.49, 2.6, 2.63, 2.63, 2.63, 2.64, 2.66, 2.67, 2.67, 2.68, 2.94]}, "next_atom_beyond_those_A": 3.7, "Voronoi_volume_A3": 13.8}, "nearest_atom_to_that_site_now_A": 2.26, "Sn_to_that_A": 3.93, "over_the_lowest_form_eV": {"r²SCAN": 1.35}}], "lowest_form_over_the_lowest_state_of_Sn_here_eV": {"r²SCAN": 1.24, "PBEsol": 1.25, "RPBE": 1.06}, "main_hops": [{"hop": 1, "between_forms": ["C", "B"], "atoms_that_move_A": [["Sn", 2.76]], "Sn_at_the_top": {"height_A": 0.44, "neighbours_A": {"Ru": [2.44, 2.47, 2.68, 2.68, 2.74, 2.88, 2.92]}, "next_atom_beyond_those_A": 3.1, "Voronoi_volume_A3": 18.7, "Bader_charge_e": 0.62}, "top_over_its_two_ends_eV": {"r²SCAN": [0.63, 1.16]}, "top_over_the_lowest_form_eV": {"r²SCAN": 1.4}}, {"hop": 2, "between_forms": ["one that isn't listed", "one that isn't listed"], "atoms_that_move_A": [["Ru", 2.8]], "Ru_at_the_top": {"height_A": 1.25, "neighbours_A": {"Ru": [2.44, 2.46, 2.56, 2.58, 2.87, 2.99], "Sn": [2.69]}, "next_atom_beyond_those_A": 3.13, "Voronoi_volume_A3": 17.0, "Bader_charge_e": -0.04}, "top_over_the_lowest_form_eV": {"r²SCAN": 1.86}}, {"hop": 3, "between_forms": ["F", "C"], "atoms_that_move_A": [["Ru", 2.55]], "Ru_at_the_top": {"height_A": 1.02, "neighbours_A": {"Ru": [2.44, 2.46, 2.63, 2.68, 2.77, 2.82, 2.83]}, "next_atom_beyond_those_A": 3.11, "Voronoi_volume_A3": 18.0, "Bader_charge_e": 0.04}, "top_over_its_two_ends_eV": {"r²SCAN": [0.9, 1.16]}, "top_over_the_lowest_form_eV": {"r²SCAN": 1.93}}, {"hop": 4, "between_forms": ["A", "D"], "atoms_that_move_A": [["Ru", 2.72], ["Sn", 1.17]], "Sn_at_the_top": {"height_A": 1.09, "neighbours_A": {"Ru": [2.51, 2.63, 2.64, 2.67, 2.7, 2.78, 2.83, 2.85, 2.86, 2.92]}, "next_atom_beyond_those_A": 3.56, "Voronoi_volume_A3": 16.1, "Bader_charge_e": 0.59}, "top_over_its_two_ends_eV": {"r²SCAN": [2.03, 1.14]}, "top_over_the_lowest_form_eV": {"r²SCAN": 2.03}}, {"hop": 5, "between_forms": ["one that isn't listed", "C"], "atoms_that_move_A": [["Ru", 2.8]], "Ru_at_the_top": {"height_A": 0.46, "neighbours_A": {"Ru": [2.32, 2.41, 2.58, 2.72, 2.74, 2.84], "Sn": [2.76]}, "next_atom_beyond_those_A": 3.14, "Voronoi_volume_A3": 18.0, "Bader_charge_e": -0.03}, "top_over_the_lowest_form_eV": {"r²SCAN": 2.06}}, {"hop": 6, "between_forms": ["one that isn't listed", "one that isn't listed"], "atoms_that_move_A": [["Ru", 2.5]], "Ru_at_the_top": {"height_A": 1.07, "neighbours_A": {"Ru": [2.44, 2.48, 2.5, 2.84, 2.92, 2.93, 2.96], "Sn": [2.68]}, "next_atom_beyond_those_A": 3.41, "Voronoi_volume_A3": 17.7, "Bader_charge_e": -0.02}, "top_over_the_lowest_form_eV": {"r²SCAN": 2.07}}, {"hop": 7, "between_forms": ["G", "E"], "atoms_that_move_A": [["Ru", 2.37]], "Ru_at_the_top": {"height_A": 1.06, "neighbours_A": {"Ru": [2.46, 2.51, 2.59, 2.66, 2.79, 2.8, 2.95, 2.98]}, "next_atom_beyond_those_A": 3.29, "Voronoi_volume_A3": 17.3, "Bader_charge_e": 0.04, "moment_muB": 0.49}, "top_over_its_two_ends_eV": {"r²SCAN": [0.76, 1.1]}, "top_over_the_lowest_form_eV": {"r²SCAN": 2.11}}], "lowest_route_along_[1-100]": {"hops_in_a_repeat": 12, "repeat_A": {"[1-100]": 4.68, "[11-2-2]": 0.0}, "highest_hop": 3, "migration_barrier_eV": {"r²SCAN": 1.93, "PBEsol": 2.17, "RPBE": 1.89}}, "lowest_route_along_[11-2-2]": {"hops_in_a_repeat": 18, "repeat_A": {"[1-100]": 2.34, "[11-2-2]": 5.88}, "highest_hop": 7, "migration_barrier_eV": {"r²SCAN": 2.11, "PBEsol": 2.29, "RPBE": 2.06}}}, {"defect": "Sn as an interstitial, or on a site beside an interstitial Ru atom", "searched": {"PET-MAD": {"starts": 163, "forms": 73, "paths": 1795}, "r²SCAN": {"forms": 15, "paths": 11, "further_tops_looked_at": 42}}, "forms": [{"form": "A", "Sn": {"height_A": 0.0, "neighbours_A": {"Ru": [2.73, 2.74, 2.79, 2.8, 2.8, 2.84, 2.87, 2.91, 2.91, 2.92, 2.92, 2.93]}, "next_atom_beyond_those_A": 3.41, "Voronoi_volume_A3": 16.6, "from_the_nearest_Ru_site_A": 0.18, "Bader_charge_e": 0.6}, "Ru_atom_farthest_off_a_site": {"height_A": 0.13, "neighbours_A": {"Ru": [2.33, 2.37, 2.52, 2.53, 2.54, 2.62, 2.66, 2.68]}, "next_atom_beyond_those_A": 2.96, "Voronoi_volume_A3": 13.6, "from_the_nearest_Ru_site_A": 1.33}, "Sn_to_that_A": 4.99, "host_atoms_well_off_their_sites": 3, "over_the_lowest_form_eV": {"r²SCAN": 0.0}}, {"form": "B", "Sn": {"height_A": 0.0, "neighbours_A": {"Ru": [2.71, 2.74, 2.77, 2.82, 2.86, 2.86, 2.87, 2.87, 2.89, 2.9, 2.91, 2.91, 3.0]}, "next_atom_beyond_those_A": 3.72, "Voronoi_volume_A3": 16.2, "from_the_nearest_Ru_site_A": 0.13, "Bader_charge_e": 0.6}, "Ru_atom_farthest_off_a_site": {"height_A": 0.11, "neighbours_A": {"Ru": [2.31, 2.37, 2.5, 2.51, 2.54, 2.59, 2.64, 2.7]}, "next_atom_beyond_those_A": 2.94, "Voronoi_volume_A3": 13.4, "from_the_nearest_Ru_site_A": 1.36}, "Sn_to_that_A": 4.61, "host_atoms_well_off_their_sites": 3, "over_the_lowest_form_eV": {"r²SCAN": 0.26}}, {"form": "C", "Sn": {"height_A": 0.21, "neighbours_A": {"Ru": [2.54, 2.63, 2.64, 2.68, 2.69, 2.71, 2.78, 2.78, 2.81, 2.88, 3.19]}, "next_atom_beyond_those_A": 3.67, "Voronoi_volume_A3": 15.4, "from_the_nearest_Ru_site_A": 0.81, "Bader_charge_e": 0.57}, "Ru_atom_farthest_off_a_site": {"height_A": 0.1, "neighbours_A": {"Ru": [2.29, 2.36, 2.48, 2.55, 2.58, 2.59, 2.6, 2.73, 2.95]}, "next_atom_beyond_those_A": 3.3, "Voronoi_volume_A3": 13.3, "from_the_nearest_Ru_site_A": 1.53}, "Sn_to_that_A": 4.93, "host_atoms_well_off_their_sites": 2, "over_the_lowest_form_eV": {"r²SCAN": 0.52}}, {"form": "D", "Sn": {"height_A": 0.11, "neighbours_A": {"Ru": [2.54, 2.59, 2.6, 2.72, 2.73, 2.75, 2.87, 2.94, 2.99, 3.05, 3.21]}, "next_atom_beyond_those_A": 3.33, "Voronoi_volume_A3": 16.0, "from_the_nearest_Ru_site_A": 0.54, "Bader_charge_e": 0.65}, "Ru_atom_farthest_off_a_site": {"height_A": 0.16, "neighbours_A": {"Ru": [2.32, 2.38, 2.44, 2.48, 2.53, 2.58, 2.58, 2.65, 2.67]}, "next_atom_beyond_those_A": 3.43, "Voronoi_volume_A3": 12.7, "from_the_nearest_Ru_site_A": 1.35}, "Sn_to_that_A": 4.37, "host_atoms_well_off_their_sites": 2, "over_the_lowest_form_eV": {"r²SCAN": 0.75}}, {"form": "E", "Sn": {"height_A": 0.06, "neighbours_A": {"Ru": [2.69, 2.7, 2.74, 2.77, 2.86, 2.87, 2.88, 2.88, 2.92, 3.0, 3.05, 3.12]}, "next_atom_beyond_those_A": 3.37, "Voronoi_volume_A3": 17.1, "from_the_nearest_Ru_site_A": 0.18, "Bader_charge_e": 0.61}, "Ru_atom_farthest_off_a_site": {"height_A": 0.32, "neighbours_A": {"Ru": [2.33, 2.41, 2.43, 2.51, 2.54, 2.55, 2.55, 2.56], "Sn": [2.74]}, "next_atom_beyond_those_A": 3.4, "Voronoi_volume_A3": 12.7, "from_the_nearest_Ru_site_A": 1.95}, "Sn_to_that_A": 2.74, "host_atoms_well_off_their_sites": 1, "over_the_lowest_form_eV": {"r²SCAN": 0.84}}, {"form": "F", "Sn": {"height_A": 0.08, "neighbours_A": {"Ru": [2.58, 2.59, 2.73, 2.73, 2.73, 2.8, 2.85, 2.87, 2.89, 2.93, 3.1]}, "next_atom_beyond_those_A": 3.29, "Voronoi_volume_A3": 16.3, "from_the_nearest_Ru_site_A": 0.34, "Bader_charge_e": 0.63}, "Ru_atom_farthest_off_a_site": {"height_A": 0.25, "neighbours_A": {"Ru": [2.32, 2.41, 2.43, 2.45, 2.5, 2.54, 2.6, 2.7], "Sn": [2.58]}, "next_atom_beyond_those_A": 3.3, "Voronoi_volume_A3": 12.5, "from_the_nearest_Ru_site_A": 1.98}, "Sn_to_that_A": 2.58, "host_atoms_well_off_their_sites": 2, "over_the_lowest_form_eV": {"r²SCAN": 0.89}}], "lowest_form_over_the_lowest_state_of_Sn_here_eV": {"r²SCAN": 1.79, "PBEsol": 1.9, "RPBE": 1.66}, "main_hops": [{"hop": 1, "between_forms": ["F", "C"], "atoms_that_move_A": [["Sn", 2.63], ["Ru", 2.22], ["Ru", 1.93], ["Ru", 1.55], ["Ru", 0.94]], "Sn_at_the_top": {"height_A": 0.03, "neighbours_A": {"Ru": [2.45, 2.49, 2.56, 2.57, 2.59, 2.59, 2.68]}, "next_atom_beyond_those_A": 2.95, "Voronoi_volume_A3": 14.6, "Bader_charge_e": 0.57}, "top_over_its_two_ends_eV": {"r²SCAN": [0.71, 1.07]}, "top_over_the_lowest_form_eV": {"r²SCAN": 1.6}}, {"hop": 2, "between_forms": ["C", "D"], "atoms_that_move_A": [["Sn", 2.39], ["Ru", 2.0], ["Ru", 1.86], ["Ru", 1.47], ["Ru", 1.45]], "Sn_at_the_top": {"height_A": 0.03, "neighbours_A": {"Ru": [2.45, 2.49, 2.56, 2.57, 2.59, 2.59, 2.68]}, "next_atom_beyond_those_A": 2.96, "Voronoi_volume_A3": 14.6, "Bader_charge_e": 0.57}, "top_over_its_two_ends_eV": {"r²SCAN": [1.07, 0.85]}, "top_over_the_lowest_form_eV": {"r²SCAN": 1.6}}, {"hop": 3, "between_forms": ["B", "E"], "atoms_that_move_A": [["Ru", 2.1], ["Ru", 1.87], ["Ru", 1.66], ["Ru", 1.17], ["Ru", 1.02]], "Ru_at_the_top": {"height_A": 0.63, "neighbours_A": {"Ru": [2.35, 2.44, 2.52, 2.58, 2.65, 2.83, 2.99], "Sn": [2.7]}, "next_atom_beyond_those_A": 3.1, "Voronoi_volume_A3": 14.9, "Bader_charge_e": -0.1}, "top_over_its_two_ends_eV": {"r²SCAN": [1.42, 0.84]}, "top_over_the_lowest_form_eV": {"r²SCAN": 1.68}}], "lowest_route_along_[1-100]": {"hops_in_a_repeat": 13, "repeat_A": {"[1-100]": 4.68, "[11-2-2]": 0.0}, "highest_hop": 2, "migration_barrier_eV": {"r²SCAN": 1.6, "PBEsol": 1.58, "RPBE": 1.48}}, "lowest_route_along_[11-2-2]": {"hops_in_a_repeat": 9, "repeat_A": {"[1-100]": 2.34, "[11-2-2]": 5.88}, "highest_hop": 3, "migration_barrier_eV": {"r²SCAN": 1.68, "PBEsol": 1.7, "RPBE": 1.55}}}], "result": {"in the perfect crystal": {"carried_in_r²SCAN_by": "Sn in place of Ru, with one Ru vacancy", "activation_energy_eV": {"r²SCAN": 4.78, "PBEsol": 5.06, "RPBE": 4.44}}, "along [1-100]": {"carried_in_r²SCAN_by": "Sn in place of Ru, with one Ru vacancy", "activation_energy_eV": {"r²SCAN": 3.17, "PBEsol": 3.42, "RPBE": 2.95}}, "along [11-2-2]": {"carried_in_r²SCAN_by": "Sn in place of Ru, with one Ru vacancy", "activation_energy_eV": {"r²SCAN": 3.35, "PBEsol": 3.54, "RPBE": 3.12}}, "segregation_energy_eV_negative_if_bound": {"r²SCAN": -1.34, "PBEsol": -1.39, "RPBE": -1.27}, "easiest_top_over_the_lowest_state_in_the_perfect_crystal_eV": {"r²SCAN": 1.83, "PBEsol": 2.03, "RPBE": 1.68}, "easiest_direction_less_the_perfect_crystal_eV": {"r²SCAN": -1.62, "PBEsol": -1.64, "RPBE": -1.49}, "agreement": "The methods agree on the sign. In r²SCAN, PBEsol and RPBE the activation energy is lower along the boundary. They span 0.15 eV, or 9% of the largest.", "with_the_segregation_energy_counted": {"about": "That difference plus the segregation energy is the change in the activation energy of the flux of Sn, while it's dilute and in equilibrium with the perfect crystal. A strongly bound one soon fills its sites, and then gains less.", "easiest_direction_less_the_perfect_crystal_eV": {"r²SCAN": -2.95, "PBEsol": -3.03, "RPBE": -2.77}, "agreement": "The methods agree on the sign. In r²SCAN, PBEsol and RPBE that flux has a lower activation energy along the boundary. They span 0.26 eV, or 9% of the largest."}, "second_code": "On the same structures and the relaxations' k-points, r²SCAN gives the easiest route a migration barrier of 1.94 eV in our DFT code and 1.95 eV in VASP, 0% apart.", "log10_rates": {"about": "The common logarithm of (kT/h) exp(−E/kT), per second, with that activation energy as E. The prefactor is assumed, and entropies and correlation are left out, so it may be off by a few powers of ten.", "at_100_C": {"easiest direction": {"r²SCAN": -29.9, "PBEsol": -33.3, "RPBE": -27.0, "spread": 6.3}, "perfect crystal": {"r²SCAN": -51.7, "PBEsol": -55.4, "RPBE": -47.1, "spread": 8.3}}, "at_400_C": {"easiest direction": {"r²SCAN": -10.6, "PBEsol": -12.5, "RPBE": -8.9, "spread": 3.6}, "perfect crystal": {"r²SCAN": -22.6, "PBEsol": -24.7, "RPBE": -20.1, "spread": 4.6}}}}, "structures": {"of": "Sn in place of Ru, with one Ru vacancy, at the boundary, relaxed in r²SCAN", "cell_A": [[7.0255, -5.8839, 0.0], [7.0255, 5.8839, 0.0], [0.0, 0.0, 26.038]], "boundary_at_z_A": 13.02, "symbols": "Ru Ru Ru Ru Ru Ru Ru Ru Ru Ru Ru Ru Ru Ru Ru Ru Ru Ru Ru Ru Ru Ru Ru Ru Ru Ru Ru Ru Ru Ru Ru Ru Ru Ru Ru Ru Ru Ru Ru Ru Ru Ru Ru Ru Ru Ru Ru Ru Ru Ru Ru Ru Ru Ru Ru Ru Ru Ru Ru Ru Ru Ru Ru Ru Ru Ru Ru Ru Ru Ru Ru Ru Ru Ru Ru Ru Ru Ru Ru Ru Ru Ru Ru Ru Ru Ru Ru Ru Ru Ru Ru Ru Ru Ru Ru Ru Ru Ru Ru Ru Ru Ru Ru Ru Ru Ru Ru Ru Ru Ru Ru Ru Ru Ru Ru Ru Ru Ru Ru Ru Ru Ru Ru Ru Ru Ru Ru Ru Ru Ru Ru Ru Ru Ru Ru Ru Ru Ru Ru Ru Ru Ru Ru Ru Ru Ru Ru Ru Ru Ru Ru Ru Ru Ru Sn", "lowest_form_A": [[2.34, 2.72, 0.0], [1.21, 0.24, 0.58], [-0.11, 3.74, 1.21], [3.74, 1.25, 1.69], [0.95, 1.25, 24.35], [0.11, 3.74, 24.83], [3.48, 0.24, 25.46], [7.02, 2.72, 0.0], [5.89, 0.24, 0.58], [4.57, 3.74, 1.21], [8.42, 1.25, 1.69], [5.63, 1.25, 24.35], [4.79, 3.74, 24.83], [8.16, 0.24, 25.46], [11.71, 2.72, 0.0], [10.58, 0.24, 0.58], [9.26, 3.74, 1.21], [13.1, 1.25, 1.69], [10.31, 1.25, 24.35], [9.48, 3.74, 24.83], [12.84, 0.24, 25.46], [2.17, 4.59, 2.04], [1.37, 2.13, 2.56], [-0.18, 5.55, 3.08], [-0.97, 3.1, 3.6], [-0.18, 0.61, 4.08], [1.37, 4.01, 4.55], [2.15, 1.54, 5.04], [-0.97, 4.96, 5.53], [-0.19, 2.48, 6.03], [3.7, 0.0, 6.52], [2.15, 3.4, 7.01], [1.36, 0.93, 7.49], [-0.2, 4.33, 7.98], [3.69, 1.87, 8.5], [2.14, 5.27, 8.95], [1.36, 2.8, 9.46], [2.14, 0.34, 9.94], [-1.0, 3.74, 10.45], [-0.25, 1.24, 10.95], [1.33, 4.66, 11.31], [-1.15, 5.67, 12.46], [-0.12, 3.19, 12.91], [1.13, 5.61, 13.63], [-1.36, 4.6, 14.7], [0.22, 1.3, 15.04], [1.05, 3.75, 15.54], [2.54, 0.34, 16.1], [3.32, 2.8, 16.58], [2.54, 5.27, 17.09], [0.99, 1.87, 17.54], [0.21, 4.34, 18.04], [3.32, 0.93, 18.55], [2.53, 3.4, 19.03], [0.98, 0.0, 19.52], [0.18, 2.48, 20.01], [0.97, 4.95, 20.49], [2.53, 1.54, 21.0], [-1.37, 4.01, 21.49], [0.18, 0.61, 21.96], [0.97, 3.1, 22.44], [0.18, 5.55, 22.95], [3.31, 2.13, 23.48], [2.51, 4.59, 24.0], [6.86, 4.59, 2.04], [6.06, 2.13, 2.56], [4.5, 5.55, 3.08], [3.71, 3.1, 3.6], [4.51, 0.61, 4.08], [6.05, 4.0, 4.55], [6.84, 1.55, 5.04], [3.71, 4.95, 5.55], [4.5, 2.48, 6.03], [8.39, -0.0, 6.51], [6.83, 3.4, 7.0], [6.05, 0.92, 7.5], [4.47, 4.34, 8.01], [8.38, 1.87, 8.48], [6.83, 5.27, 8.95], [6.03, 2.78, 9.42], [6.79, 0.33, 9.96], [3.63, 3.75, 10.5], [4.46, 1.3, 11.0], [6.04, 4.6, 11.34], [6.91, 2.14, 11.8], [3.55, 5.62, 12.41], [4.8, 3.18, 13.12], [5.83, 5.66, 13.58], [7.17, 2.14, 14.23], [3.35, 4.65, 14.73], [4.92, 1.24, 15.09], [5.68, 3.74, 15.58], [7.2, 0.32, 16.09], [8.01, 2.78, 16.61], [7.21, 5.28, 17.09], [5.66, 1.87, 17.56], [4.88, 4.33, 18.06], [8.0, 0.93, 18.54], [7.22, 3.4, 19.03], [5.66, -0.0, 19.53], [4.87, 2.48, 20.01], [5.65, 4.96, 20.51], [7.22, 1.55, 21.0], [3.31, 4.01, 21.49], [4.86, 0.61, 21.96], [5.66, 3.1, 22.44], [4.86, 5.55, 22.96], [8.0, 2.13, 23.48], [7.2, 4.59, 24.0], [11.54, 4.59, 2.04], [10.74, 2.12, 2.56], [9.18, 5.55, 3.09], [8.39, 3.1, 3.6], [9.19, 0.61, 4.08], [10.74, 4.01, 4.54], [11.51, 1.55, 5.04], [8.4, 4.96, 5.54], [9.18, 2.47, 6.03], [13.07, -0.01, 6.51], [11.52, 3.4, 7.01], [10.73, 0.93, 7.5], [9.16, 4.37, 8.01], [13.07, 1.87, 8.48], [11.52, 5.28, 8.95], [10.72, 2.78, 9.43], [11.53, 0.32, 9.95], [8.39, 3.75, 10.45], [9.18, 1.29, 10.97], [10.72, 4.66, 11.33], [11.56, 2.14, 11.81], [8.24, 5.59, 12.37], [9.36, 3.14, 13.02], [10.49, 5.59, 13.67], [11.82, 2.14, 14.24], [8.01, 4.66, 14.71], [9.55, 1.29, 15.07], [10.34, 3.75, 15.59], [11.94, 0.33, 16.08], [12.7, 2.78, 16.62], [11.9, 5.27, 17.09], [10.35, 1.87, 17.56], [9.57, 4.36, 18.03], [12.68, 0.92, 18.54], [11.9, 3.4, 19.04], [10.34, -0.0, 19.52], [9.55, 2.47, 20.01], [10.33, 4.96, 20.5], [11.9, 1.54, 21.0], [7.99, 4.01, 21.49], [9.54, 0.61, 21.96], [10.34, 3.1, 22.44], [9.55, 5.55, 22.95], [12.68, 2.13, 23.48], [11.88, 4.59, 24.0], [2.34, 2.22, 13.01]], "top_of_the_easiest_route_A": [[2.34, 2.72, 0.0], [1.21, 0.24, 0.58], [-0.11, 3.74, 1.21], [3.74, 1.25, 1.69], [0.95, 1.25, 24.35], [0.11, 3.74, 24.83], [3.48, 0.24, 25.46], [7.02, 2.72, 0.0], [5.89, 0.24, 0.58], [4.57, 3.74, 1.21], [8.42, 1.25, 1.69], [5.63, 1.25, 24.35], [4.79, 3.74, 24.83], [8.16, 0.24, 25.46], [11.71, 2.72, 0.0], [10.58, 0.24, 0.58], [9.26, 3.74, 1.21], [13.1, 1.25, 1.69], [10.31, 1.25, 24.35], [9.48, 3.74, 24.83], [12.84, 0.24, 25.46], [2.17, 4.6, 2.03], [1.37, 2.14, 2.56], [-0.19, 5.57, 3.08], [-0.98, 3.11, 3.59], [-0.18, 0.63, 4.07], [1.36, 4.03, 4.54], [2.14, 1.57, 5.03], [-0.98, 4.99, 5.53], [-0.21, 2.51, 6.02], [3.69, 0.03, 6.51], [2.13, 3.44, 7.01], [1.35, 0.97, 7.47], [-0.22, 4.38, 7.98], [3.68, 1.92, 8.44], [2.14, 5.32, 8.96], [1.3, 2.84, 9.45], [2.12, 0.4, 9.91], [-0.99, 3.72, 10.39], [1.32, 4.64, 11.35], [2.2, 2.21, 11.93], [-0.32, 1.48, 12.0], [1.16, 5.45, 13.7], [2.53, 2.09, 14.24], [-1.3, 4.54, 14.8], [0.24, 1.22, 15.05], [1.0, 3.71, 15.6], [2.55, 0.28, 16.17], [3.36, 2.74, 16.64], [2.55, 5.23, 17.11], [0.99, 1.83, 17.58], [0.22, 4.3, 18.07], [3.33, 0.88, 18.57], [2.54, 3.37, 19.05], [0.99, -0.03, 19.54], [0.2, 2.45, 20.03], [0.98, 4.93, 20.52], [2.54, 1.52, 21.01], [-1.36, 3.98, 21.5], [0.18, 0.58, 21.96], [0.98, 3.09, 22.45], [0.19, 5.54, 22.96], [3.32, 2.11, 23.48], [2.52, 4.59, 24.01], [6.85, 4.6, 2.03], [6.05, 2.14, 2.56], [4.49, 5.56, 3.08], [3.7, 3.12, 3.59], [4.5, 0.63, 4.08], [6.05, 4.04, 4.53], [6.82, 1.56, 5.03], [3.7, 4.98, 5.52], [4.48, 2.51, 6.01], [8.38, 0.03, 6.52], [6.81, 3.46, 7.0], [6.03, 0.97, 7.47], [4.46, 4.38, 7.98], [8.37, 1.9, 8.45], [6.81, 5.33, 8.91], [6.02, 2.85, 9.42], [6.81, 0.4, 9.9], [3.65, 3.82, 10.49], [4.43, 1.39, 10.87], [6.02, 4.76, 11.35], [6.92, 2.29, 11.8], [3.57, 5.69, 12.41], [4.72, 3.14, 13.02], [5.8, 5.51, 13.72], [7.18, 2.09, 14.23], [3.37, 4.6, 14.71], [4.87, 1.23, 15.09], [5.68, 3.66, 15.6], [7.27, 0.28, 16.12], [8.04, 2.74, 16.62], [7.23, 5.24, 17.09], [5.69, 1.82, 17.58], [4.9, 4.3, 18.07], [8.02, 0.88, 18.55], [7.23, 3.36, 19.04], [5.68, -0.04, 19.54], [4.88, 2.45, 20.03], [5.66, 4.93, 20.52], [7.23, 1.52, 21.01], [3.32, 3.99, 21.51], [4.87, 0.59, 21.97], [5.66, 3.08, 22.45], [4.87, 5.54, 22.96], [8.0, 2.12, 23.48], [7.2, 4.59, 24.01], [11.54, 4.6, 2.03], [10.74, 2.13, 2.56], [9.18, 5.57, 3.07], [8.38, 3.12, 3.59], [9.18, 0.63, 4.08], [10.73, 4.03, 4.53], [11.5, 1.57, 5.03], [8.39, 4.99, 5.52], [9.17, 2.52, 6.0], [13.05, 0.02, 6.49], [11.51, 3.44, 6.98], [10.71, 0.96, 7.47], [9.14, 4.38, 7.97], [13.07, 1.93, 8.47], [11.48, 5.33, 8.95], [10.68, 2.85, 9.38], [11.49, 0.38, 9.93], [8.37, 3.83, 10.41], [9.13, 1.31, 10.93], [10.63, 4.7, 11.33], [11.41, 2.25, 11.73], [8.31, 5.57, 12.36], [9.33, 3.06, 12.99], [10.42, 5.47, 13.78], [11.96, 2.06, 14.12], [8.08, 4.6, 14.72], [9.6, 1.22, 15.03], [10.4, 3.67, 15.58], [11.92, 0.27, 16.13], [12.72, 2.73, 16.6], [11.92, 5.22, 17.1], [10.36, 1.82, 17.57], [9.59, 4.3, 18.07], [12.7, 0.88, 18.56], [11.91, 3.36, 19.04], [10.36, -0.03, 19.54], [9.56, 2.45, 20.03], [10.35, 4.92, 20.52], [11.91, 1.52, 21.01], [8.0, 3.99, 21.5], [9.55, 0.59, 21.97], [10.35, 3.08, 22.45], [9.55, 5.54, 22.96], [12.68, 2.12, 23.48], [11.88, 4.59, 24.01], [-1.16, 5.66, 12.44]]}, "notes_on_the_results": {"doubts": ["For Sn as an interstitial, or on a site beside an interstitial Ru atom, at the boundary: at its highest point along [11-2-2] the two sides have sheared by 0.4 Å, which one defect couldn't do to a wide boundary, so that barrier may depend on the cell's width.", "For Sn as an interstitial, or on a site beside an interstitial Ru atom, at the boundary: its highest hop along [1-100] moves 5 atoms at once, by 9.2 Å in all, in a cell only 9.2 Å wide, so its barrier may depend on that width.", "For Sn as an interstitial, or on a site beside an interstitial Ru atom, at the boundary: its highest hop along [11-2-2] moves 5 atoms at once, by 7.8 Å in all, in a cell only 9.2 Å wide, so its barrier may depend on that width."]}, "run_times": ["search for forms and paths on the learned potential PET-MAD, 31 runs (95 to 157 atoms): 2 to 2,646 s each on 8 vCPUs (AMD EPYC, Intel Xeon).", "search for forms and paths on the learned potential PET-MAD, 2 runs (155 to 157 atoms): 5,865 to 7,265 s each on 16 vCPUs (AMD EPYC, Intel Xeon).", "force constants on the learned potential PET-MAD, from which DFT's optimiser starts, 23 runs (155 to 157 atoms): 42 to 228 s each on 8 vCPUs (AMD EPYC, Intel Xeon).", "r²SCAN relaxations of forms, paths and saddles in our DFT code, 36 runs (155 to 157 atoms): 12 to 213 s each on one H100.", "r²SCAN single point, with a search for lower electronic states, in our DFT code, 25 runs (155 to 157 atoms): 45 to 85 s each on one H100.", "PBEsol stresses of the perfect crystal, for its lattice, in our DFT code (2 atoms): 13 s on 16 vCPUs (AMD EPYC).", "PBEsol single point, with a search for lower electronic states, in our DFT code, 9 runs (155 to 157 atoms): 26 to 35 s each on one H100.", "RPBE stresses of the perfect crystal, for its lattice, in our DFT code (2 atoms): 13 s on 16 vCPUs (AMD EPYC).", "RPBE single point, with a search for lower electronic states, in our DFT code, 8 runs (155 to 157 atoms): 27 to 43 s each on one H100.", "RPBE single point, with a search for lower electronic states, in our DFT code (156 atoms): 25 s on one H200.", "r²SCAN relaxations of forms, paths and saddles in our DFT code, 7 runs (95 to 96 atoms): 186 to 568 s each on 8 vCPUs (AMD EPYC, AMD EPYC 9755).", "r²SCAN single point, with a search for lower electronic states, in our DFT code, 7 runs (95 to 96 atoms): 676 to 1,143 s each on 8 vCPUs (AMD EPYC, AMD EPYC 9755).", "PBEsol single point, with a search for lower electronic states, in our DFT code, 5 runs (95 to 96 atoms): 238 to 513 s each on 8 vCPUs (AMD EPYC, AMD EPYC 9755).", "RPBE single point, with a search for lower electronic states, in our DFT code, 5 runs (95 to 96 atoms): 251 to 523 s each on 8 vCPUs (AMD EPYC, AMD EPYC 9755)."]}